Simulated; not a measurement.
{"formula": "CaYAgTe3", "space_group": "P2_1/m", "property": "effective masses", "method": {"name": "r²SCAN+rVV10 without spin–orbit coupling or phonons, as the bare bands' conductivity masses, averaged over each edge's carriers at 300 K", "program": "The DFT code and BoltzTraP2 26.3.1", "known_error": "In our tests against HSE06 with spin–orbit coupling, r²SCAN's mean masses were 8% off for the electrons of 12 semiconductors and 13% off for the holes of nine, which were mostly too light."}, "notes": ["A carrier's mass is the harmonic mean over directions.", "The distance to the next band is the least at one k-point, among the states within 0.1 eV of the edge.", "Spin–orbit coupling on its heavy atoms can change the masses markedly.", "Coordinates of k are in the reciprocal axes of the conventional cell.", "The remaining notes are on the crystal's structure and ground state.", "r²SCAN+rVV10 puts Cu's and Ag's filled d levels too high, so such a compound's gap is typically 0.6 to 1.1 eV too narrow, and can close.", "With spin–orbit coupling a gap in r²SCAN+rVV10 is usually too narrow, so it needn't be nearer the real one than the gap without."], "values": {"electron_mass_mₑ": 0.37, "electron_masses_by_direction_mₑ": {"at 4° from a": 0.24, "along b": 0.3, "at 4° from the normal to the ab plane": 1.8}, "electron_density_of_states_mass_mₑ": 0.48, "effective_density_of_conduction_states_at_300_K_per_cm3": 8.3e+18, "conduction_bottom_at": "zone-boundary point k = (0, 0, 0.5)", "distance_to_the_next_conduction_band_eV": 0.27, "hole_mass_mₑ": 0.46, "hole_masses_by_direction_mₑ": {"along b": 0.19, "normal to the bc plane": 1.2, "along c": 2.8}, "hole_density_of_states_mass_mₑ": 0.77, "effective_density_of_valence_states_at_300_K_per_cm3": 1.7e+19, "valence_top_at": "Γ", "distance_to_the_next_valence_band_eV": 0.09}, "structure": {"cell": {"a": 8.441, "b": 4.288, "c": 10.131, "beta": 103.37}, "sites": [["Ag", "2e", 0.0823, 0.25, 0.0829], ["Ca", "2e", 0.2095, 0.25, 0.7746], ["Y", "2e", 0.6811, 0.25, 0.6708], ["Te", "2e", 0.0704, 0.25, 0.356], ["Te", "2e", 0.5839, 0.25, 0.3526], ["Te", "2e", 0.7216, 0.25, 0.9793]], "relaxed_in": "r²SCAN+rVV10", "starting_structure": "a calculated one from the Alexandria database"}, "ground_state": {"method": "r²SCAN+rVV10", "program": "dft", "energy_above_hull_meV_per_atom": 6, "magnetic_order": "none"}, "run_times": {"this_property": ["r²SCAN+rVV10 single point with band energies, 6 runs (12 atoms, 60 k-points): from 9 s (bands at 48 k-points) to 33 s (bands at 320 k-points) on 16 vCPUs (AMD EPYC), summing to 2.1 min.", "BoltzTraP2, band interpolation and Boltzmann transport (12 atoms, 5 bands, 682 irreducible k-points): 18 s on 4 vCPUs (AMD EPYC).", "Together these used 35 vCPU-minutes."]}}